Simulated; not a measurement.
{"step": "AlH3(N(CH3)3)* → AlH3* + N(CH3)3*", "face": "Ni(111)", "about": "Part of a network of reactions for the thermal atomic layer deposition of Ni on itself. The slab was cut from the crystal at rev-vdW-DF2's lattice (a = 3.497 Å), and is 6.1 Å thick, with its lowest 50% of atoms held. It's a magnet in rev-vdW-DF2, with up to 0.7 μB on an atom, and the learned potentials that proposed its structures take no spin. In rev-vdW-DF2's tests of this slab with Cl, CO and an adatom, a finer k-mesh than the energies' moved an energy of adsorption by up to 0.01 eV (0.8%), a wider cell (where the site was the same) by 0.007 eV (0.4%), and more held layers by 0.01 eV (0.6%), where the percentages are of those energies' mean size. r²SCAN+rVV10 makes the clean slab a stronger magnet than rev-vdW-DF2 does (0.81 μB an atom against 0.65), and can stand apart on it: counted from CH₄ and H₂, it puts a C atom 0.48 eV higher, against at most 0.13 on the pure metals without spin.", "method": "Plane-wave PAW DFT in our DFT code. rev-vdW-DF2 made the structures and vibrations, from starts that learned potentials proposed, and r²SCAN+rVV10, optB88-vdW and RPBE are single points on those structures. optB88-vdW is close kin to rev-vdW-DF2, so their agreement shows little, and RPBE has no dispersion, so it binds large fragments too weakly. A star marks what is adsorbed. Each fragment is alone in its cell on a clean face, where a film that grows is crowded and rough. Energies are electronic, with no zero-point energy unless they say so. The slab is Ni64, with its lowest 32 atoms held, in a cell of 0.85 nm² by 25 Å, with a dipole correction. Its k-mesh is 2×2 shifted for structures and 3×3 shifted for energies, which are extrapolated from a Gaussian smearing of 0.2 eV. Each energy had a search for lower electronic states. rev-vdW-DF2's also tested for a magnet, and the other methods have spin only where it found one. Wavenumbers are with the slab held still, so by the reduced mass the stretch of a bond to one of its atoms is too low, by up to about half where that atom is much the lighter. Reactants and products are each at their lowest found, and apart, from runs that aren't among those timed here. For a metal complex that any cycle doses, a whole silane, H2, O2, O3 and N2O, that is only among the forms in which it lands from the gas. Free molecules and solids were relaxed in rev-vdW-DF2 too, in cells and meshes of their own, and each method has one cutoff for them and the slab. Atoms count as bonded within 1.22 times the sum of their covalent radii plus 0.1 Å, and hollows of different stacking aren't told apart.", "search": "The learned potential PET-MAD began 36 scans and 80 guesses with the bonds half made, and refined the lowest. Another learned potential climbed from 32 copies of the lowest tops. DFT tried 4 of the lowest paths, and a lower one may exist. Moves between sites and conformers are taken to be faster than the step. One calculator jumped between all these structures, which is the likely cause of any warning on its trajectory's energy.", "known_errors": ["Against 15 barriers of small molecules on Ru, Rh, Ir and NiAl, derived from measurements (three are those of functionals that match molecular beams, one of them RPBE), the mean absolute error was 0.41 eV (46% of the mean size) in rev-vdW-DF2, 0.50 (55%) in r²SCAN+rVV10, 0.35 (39%) in optB88-vdW and 0.16 (18%) in RPBE. On average rev-vdW-DF2 put the 7 from the gas 0.56 eV (77%) too low, the 5 splittings on the surface 0.29 eV (31%) too low and the 3 recombinations 0.28 eV (22%) too high. In rev-vdW-DF2, 29 differences between them of over 0.2 eV (0.87 on average) were 58% off, and 86% had the right sign. So rev-vdW-DF2 missed our pass mark (0.2 eV and 25%, with differences under 50% off and 85% right in sign). RPBE met it. Trends between faces are barely tested. No measured case had a halogen, a precursor or a large ligand, or was on Mo or a silicide.", "In all 26 whole reactions that were checked against tabulated enthalpies (of metal halides, carbonyls and RuO₄), all four methods put the way from the gaseous precursor to the film too far uphill, by a mean 1.6 to 1.9 eV a molecule (47% to 57% of the mean size). Their spread doesn't show this error, and how it's shared among the steps is unknown.", "A random 162 steps were searched again on PET-MAD alone, about three times as hard and from another seed. In rev-vdW-DF2 its top was over 0.1 eV lower (about 14% of a typical barrier) in 24, and that much higher in 11. Only 10 of the lower ones were converged saddles that lead to the products, and those were at most 0.5 eV lower.", "As a test of the program alone, VASP made r²SCAN+rVV10 single points on the same structures for 1099 steps of smaller fragments without spin. Its barriers differed from our DFT code's by a mean 0.004 eV (0.6% of their mean size), and by at most 0.03."], "outcome": "On the lowest proposed path DFT found no saddle, and its products relaxed straight back to the reactants. The path may rise further, so the barrier is a lower bound for it. The top is no stationary point: DFT relaxed it with its reacting coordinates held where PET-MAD's path was highest, and with springs on any other bond within the adsorbate that was about to part.", "top_above_the_reactants_eV": {"rev-vdW-DF2": 1.55, "r²SCAN+rVV10": 1.75, "optB88-vdW": 1.57, "RPBE": 1.0, "range": "0.75 eV, 51% of their mean size (0.20 eV without RPBE)"}, "top_above_the_free_molecule_eV": {"rev-vdW-DF2": -1.38, "r²SCAN+rVV10": -1.51, "optB88-vdW": -1.22, "RPBE": -0.75, "range": "0.76 eV, 63% of their mean size (0.29 eV without RPBE)", "signs": "agree"}, "reaction_energy_eV": {"rev-vdW-DF2": 0.74, "r²SCAN+rVV10": 0.76, "optB88-vdW": 0.7, "RPBE": 1.15, "range": "0.45 eV, 54% of their mean size (0.06 eV without RPBE)", "signs": "agree"}, "rates": {"about": "By transition-state theory, at kT/h over the highest in free energy of the top and the two sides, with no tunnelling, diffusion or count of equivalent paths. Where two fragments meet, a constant is per site, and is to be multiplied by both coverages. The adsorbate's atoms vibrate harmonically on a rigid slab, with imaginary modes and those under 50 cm⁻¹ raised to that, which understates the entropy of what is loosely bound.", "°C": [200, 300, 400], "forward": {"rev-vdW-DF2_zero_point_change_to_the_top_eV": -0.09, "rev-vdW-DF2_prefactor_over_the_top_at_300_°C_per_s": "3.1e+13", "log10_rate_constant_per_s": {"rev-vdW-DF2": [-2.1, 0.6, 2.6], "r²SCAN+rVV10": [-4.2, -1.1, 1.2], "optB88-vdW": [-2.3, 0.5, 2.5], "RPBE": [1.0, 3.1, 4.6], "range": [5.2, 4.2, 3.4], "range_without_RPBE": [2.1, 1.7, 1.4]}}, "backward": {"rev-vdW-DF2_zero_point_change_to_the_top_eV": -0.03, "rev-vdW-DF2_prefactor_over_the_top_at_300_°C_per_s": "7.4e+13", "log10_rate_constant_per_s": {"rev-vdW-DF2": [5.4, 6.9, 8.0], "r²SCAN+rVV10": [3.6, 5.4, 6.7], "optB88-vdW": [4.8, 6.5, 7.6], "RPBE": [13.0, 13.1, 13.1], "range": [9.4, 7.7, 6.4], "range_without_RPBE": [1.8, 1.5, 1.3]}}, "from_the_gas": {"about": "Of an ideal gas that is trapped at every collision, and then either leaves or takes this step, on 15 sites a nm².", "collisions_per_site_and_s_at_10_Pa": [8600.0, 7800.0, 7200.0], "log10_chance_per_collision": {"rev-vdW-DF2": [0.0, 0.0, 0.0], "r²SCAN+rVV10": [0.0, 0.0, 0.0], "optB88-vdW": [0.0, 0.0, 0.0], "RPBE": [0.0, 0.0, -0.1], "range": [0.0, 0.0, 0.1], "range_without_RPBE": [0.0, 0.0, 0.0]}}}, "in_rev-vdW-DF2": {"apart": {"AlH3(N(CH3)3)*": "Al to 3 Ni; H to 1 Ni (×3)", "AlH3*": "Al to 3 Ni; H to 1 Ni (×3)", "N(CH3)3*": "N to 1 Ni"}, "along_the_path": {"before": {"eV_against_the_top_on_the_structures_mesh": -1.55, "parting_Al1–N6_Å": 2.0, "bonded": "Al to 3 Ni; H to 1 Ni (×3)"}, "top": {"eV_against_the_top_on_the_structures_mesh": 0.0, "parting_Al1–N6_Å": 3.78, "bonded": "Al to 3 Ni; H to 1 Ni (×3)"}}, "at_the_top": {"bonds_to_the_slab_Å": {"Al1–Ni(s)": [2.29, 2.3, 2.3], "H15–Ni(s)": [1.6], "H16–Ni(s)": [1.6], "H17–Ni(s)": [1.6]}, "own_bonds_Å": {"C2–N6": 1.46, "N6–C7": 1.46, "N6–C11": 1.46, "Al1–H15": 1.78, "Al1–H16": 1.78, "Al1–H17": 1.78}, "bader_charge_e": 0.51, "bader_charges_e": {"Al1": 1.91, "C2": 0.34, "N6": -0.97, "C7": 0.34, "C11": 0.34}, "work_function_eV": {"clean": 5.33, "with_it": 3.93}, "d_band_centre_of_the_bonded_atoms_when_clean_eV": -1.46, "moment_of_the_cell_μB": {"clean": 41.45, "with_it": 40.42}, "largest_move_of_a_slab_atom_Å": 0.13, "wavenumbers_cm-1": "28i 38 53 55 69 70 201 202 261 277 278 286 326 336 338 361 418 419 790 819 878 881 1029 1030 1038 1086 1087 1168 1261 1262 1394 1395 1397 1411 1414 1432 1432 1432 1435 1451 1459 1459 2817 2817 2832 2970 2971 2973 3014 3017 3017", "structure_Å": "Al1 0.00 0.00 1.77; C2 -1.26 1.01 5.88; H3 -1.23 1.99 5.40; H4 -2.15 0.47 5.53; H5 -1.36 1.16 6.98; N6 -0.06 0.26 5.54; C7 1.15 0.97 5.93; H8 1.21 1.12 7.04; H9 2.04 0.41 5.62; H10 1.17 1.96 5.45; C11 -0.09 -1.09 6.11; H12 -0.12 -1.07 7.22; H13 0.80 -1.65 5.79; H14 -0.98 -1.62 5.75; H15 0.00 1.78 1.64; H16 -1.54 -0.89 1.64; H17 1.54 -0.89 1.64; Ni(s) -1.33 -0.76 0.06; Ni(s) 0.00 1.54 0.06; Ni(s) 1.33 -0.76 0.06"}}, "notes": ["In RPBE the top lies below the reactants or the products, so the barrier is only the rise to the higher of those."], "doubts": ["Some of these results are doubtful; see the notes after them."], "notes_on_the_results": {"doubts": ["On PET-MAD the molecule broke as it landed in 73 of 112 tries, so it probably also has a faster way to split than this one."]}, "run_times": ["a search for a fragment's poses with the learned potential PET-MAD (81 atoms): 1,362 s on 16 vCPUs (AMD EPYC).", "a search for a step's saddles with the learned potential PET-MAD (81 atoms): 4,677 s on 16 vCPUs (Intel Xeon).", "rev-vdW-DF2 search for a saddle and its ends in our DFT code, with the learned potential PET-MAD choosing the steps (81 atoms): 6,481 s on 16 vCPUs (Intel Xeon).", "rev-vdW-DF2 relaxation of a slab in our DFT code (64 atoms): 78 s on 16 vCPUs (AMD EPYC).", "rev-vdW-DF2 single point on a slab in our DFT code, with a search for lower electronic states, 3 runs (64 to 81 atoms): 123 to 375 s each on 16 vCPUs (AMD EPYC, Intel Xeon).", "r²SCAN+rVV10 single point on a slab in our DFT code, with a search for lower electronic states, 2 runs (64 to 81 atoms): 749 to 859 s each on 16 vCPUs (AMD EPYC).", "optB88-vdW single point on a slab in our DFT code, with a search for lower electronic states, 2 runs (64 to 81 atoms): 179 to 463 s each on 16 vCPUs (AMD EPYC, Intel Xeon).", "RPBE single point on a slab in our DFT code, with a search for lower electronic states, 2 runs (64 to 81 atoms): 187 to 194 s each on 16 vCPUs (AMD EPYC, Intel Xeon).", "searches for saddles and their ends with a learned potential, and not DFT (81 atoms): 25 s on one shared H100.", "rev-vdW-DF2 force constants of an adsorbate by finite differences in our DFT code, 3 runs (81 atoms): 868 to 1,251 s each on 16 vCPUs (AMD EPYC, Intel Xeon)."]}